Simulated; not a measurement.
{"pair": "Mn–W", "atomic_numbers": [25, 74], "series": ["Short-range repulsion between Mn and another atom", "Short-range repulsion between W and another atom"], "about": "The energy of two neutral atoms as they're pushed together, over that of the separate atoms in the same method. It sets how an ion scatters and slows in plasma etching, sputtering and implantation. Each value is that of the lowest electronic state found with the nuclei at rest. A real collision can be too fast to stay in that state, and can eject electrons, and in a solid the neighbours change the last few eV.", "method": "All-electron calculations in PySCF, spin-unrestricted, with scalar relativity (spin-free X2C), Gaussian nuclei, density fitting and no spin–orbit coupling. The basis is Dyall's uncontracted all-electron triple-zeta one, to which we added even-tempered diffuse functions, and d and f functions in its gaps. It has no counterpoise correction. Of the functionals, r²SCAN is the main one, and only ωB97M-V has a term for dispersion.", "search": "At each distance r²SCAN searched the spins and the numbers of filled σ, π, δ and φ orbitals, in the like double-zeta basis, with real orbitals and the symmetry C2v. It moved one electron at a time, tried the neighbouring distances' configurations and orbitals, and tried opposite spins on the two atoms. The other methods ranked up to twelve of its configurations within 2 eV of its lowest, in that basis. Its own lowest few and each of theirs were then run in the triple-zeta basis, where each method gives its lowest. They all start from r²SCAN's orbitals, so they can miss a state that it puts higher or lacks, as where Hartree–Fock would part the two spins further, or slide into another of the same symmetry. No solution's stability was tested, so one may be a saddle point, and too high. For each free atom, up to eight within 2 eV were run in every method. A d-block atom was also run from every high-spin filling of its s and d orbitals, and of their hybrids. Under about 100 eV, Hartree–Fock then made a like search of its own for the pair, and gives the lower of its two results. MP2 and CCSD(T) weren't run on that search's states.", "correlated_methods": "CCSD(T) is unrestricted MP2 in the triple-zeta basis, plus the difference between CCSD(T) and MP2 in the double-zeta one, without its highest empty orbitals. For the pair it's the lowest over the configurations that are lowest in r²SCAN, ωB97M-V or MP2. A run with an amplitude over 0.6 has broken down, and isn't counted, for the pair or for an atom. CCSD(T) also needs the same Hartree–Fock determinant in both bases. So under 100 eV it isn't given where a jump in the difference between their MP2 correlation energies suggests otherwise, as at about 0.2% of points. MP2 and CCSD(T) correlate the outer 43 of the 99 electrons, and are given only at distances where a gap still lies between those and the rest. In MP2 tests of four heavy pairs that freeze shallow shells, that raised the repulsion by up to 4% at 20 to 110 eV, and by up to 16% at a few eV.", "formulas": "ZBL, Kr–C and Molière aren't calculations of this pair. They're the general screened Coulomb formulas that simulators of sputtering and implantation use, with the last two on Firsov's screening length, as in SDTrimSP's manual (Mutzke et al., report IPP 2019-02).", "numerical_checks": "A sample of 89 pairs was searched again, about twice as widely. Atoms with open d shells are the hardest to search, and there is one such atom in 39 of those pairs, and two in 14. Of the sample's 1845 distances, the second search was over 0.05 eV lower at 5 (at worst by 0.08 eV, for Mg–La at 2.2 Å, or 4% of its energy of 2.11 eV), and the first at 4 (at worst by 0.12 eV, for Br–Zr at 2 Å, or 7.1% of its energy of -1.67 eV). At 24 test geometries of 12 pairs, a much finer grid, exact integrals on the same density, and dropping fewer nearly dependent functions each moved r²SCAN's repulsion by at most 0.004 eV, and at most 0.7%.", "lab_check": "This sort of pair hasn't been checked against measurements, which we have only for pairs of noble gases. Pairs of noble gases missed our check against 26 curves of 14 pairs, which were fitted to the scattering of fast beams between 1954 and 1974, and mostly come from one review (Leonas, Sov. Phys. Usp. 15, 266 (1973)). At the middles of those curves, from 0.4 to 78 eV, r²SCAN's closest approach is off by a mean 5.4% (the mark was 5%, the signed mean is +3.7% and the worst 13%), CCSD(T)'s by 5.4% and the ZBL formula's by 9.7%. In its changes between pairs, of a mean 0.61 Å, r²SCAN is off by 21% (the mark was a third), with the right sign in 219 of the 222 over 0.1 Å.", "doubts": ["All the methods lack spin–orbit coupling, which is strong in W. In rough tests of six pairs with W, Pt, Pb or Bi (smeared r²SCAN without spin, in the double-zeta basis), it raised the repulsion by 8 to 48% at 2 to 5 eV, and moved it by up to 5% near 35 eV, and by at most 0.6% over 200 eV. So the last few eV are probably too low, and the free atom's spin needn't be the real one's.", "Some of these results are doubtful; see the notes after them."], "free_atoms_in_r²SCAN": {"Mn": {"spin": 5, "highest_filled_level_eV": -4.55}, "W": {"spin": 6, "highest_filled_level_eV": -4.3}}, "energies_eV": [{"distance_Å": 0.3, "r²SCAN": 10177.3, "LDA": 10157.4, "PBE0": 10172.6, "ωB97M-V": 10177.0, "Hartree–Fock": 10181.4, "ZBL": 11103.6, "Kr–C": 10296.1, "Molière": 11013.5}, {"distance_Å": 0.35, "r²SCAN": 6760.0, "LDA": 6742.9, "PBE0": 6756.2, "ωB97M-V": 6760.0, "Hartree–Fock": 6765.2, "ZBL": 7424.7, "Kr–C": 6855.4, "Molière": 7681.5}, {"distance_Å": 0.4, "r²SCAN": 4579.5, "LDA": 4565.4, "PBE0": 4576.9, "ωB97M-V": 4579.3, "Hartree–Fock": 4584.6, "MP2": 4574.5, "CCSD(T)": 4576.9, "ZBL": 5139.3, "Kr–C": 4714.8, "Molière": 5522.6}, {"distance_Å": 0.45, "r²SCAN": 3183.2, "LDA": 3171.6, "PBE0": 3181.5, "ωB97M-V": 3183.3, "Hartree–Fock": 3188.4, "MP2": 3177.9, "CCSD(T)": 3180.4, "ZBL": 3657.1, "Kr–C": 3328.6, "Molière": 4057.0}, {"distance_Å": 0.5, "r²SCAN": 2274.9, "LDA": 2264.9, "PBE0": 2273.8, "ωB97M-V": 2275.5, "Hartree–Fock": 2280.9, "MP2": 2269.8, "CCSD(T)": 2272.8, "ZBL": 2661.4, "Kr–C": 2401.5, "Molière": 3027.9}, {"distance_Å": 0.6, "r²SCAN": 1227.4, "LDA": 1219.7, "PBE0": 1227.1, "ωB97M-V": 1228.5, "Hartree–Fock": 1234.8, "MP2": 1222.2, "CCSD(T)": 1226.0, "ZBL": 1485.3, "Kr–C": 1316.7, "Molière": 1744.2}, {"distance_Å": 0.7, "r²SCAN": 673.7, "LDA": 667.1, "PBE0": 673.7, "ωB97M-V": 674.7, "Hartree–Fock": 682.1, "MP2": 668.4, "CCSD(T)": 672.5, "ZBL": 873.7, "Kr–C": 761.2, "Molière": 1036.5}, {"distance_Å": 0.8, "r²SCAN": 372.8, "LDA": 367.5, "PBE0": 373.1, "ωB97M-V": 373.7, "Hartree–Fock": 381.0, "MP2": 367.9, "CCSD(T)": 371.9, "ZBL": 534.4, "Kr–C": 457.4, "Molière": 629.3}, {"distance_Å": 0.9, "r²SCAN": 211.4, "LDA": 206.8, "PBE0": 211.8, "ωB97M-V": 212.2, "Hartree–Fock": 220.1, "MP2": 206.7, "CCSD(T)": 210.9, "ZBL": 337.1, "Kr–C": 282.7, "Molière": 388.3}, {"distance_Å": 1.0, "r²SCAN": 121.9, "LDA": 117.6, "PBE0": 122.4, "ωB97M-V": 122.7, "Hartree–Fock": 131.4, "MP2": 116.9, "CCSD(T)": 121.7, "ZBL": 218.1, "Kr–C": 178.5, "Molière": 242.6}, {"distance_Å": 1.1, "r²SCAN": 70.15, "LDA": 65.96, "PBE0": 70.9, "ωB97M-V": 71.11, "Hartree–Fock": 80.76, "MP2": 64.42, "CCSD(T)": 70.09, "ZBL": 144.3, "Kr–C": 114.5, "Molière": 153.1}, {"distance_Å": 1.2, "r²SCAN": 39.61, "LDA": 35.4, "PBE0": 40.53, "ωB97M-V": 40.67, "Hartree–Fock": 51.33, "MP2": 32.48, "CCSD(T)": 39.55, "ZBL": 97.35, "Kr–C": 74.29, "Molière": 97.46}, {"distance_Å": 1.3, "r²SCAN": 21.43, "LDA": 17.22, "PBE0": 22.53, "ωB97M-V": 22.68, "Hartree–Fock": 33.79, "MP2": 12.53, "CCSD(T)": 21.39, "ZBL": 66.87, "Kr–C": 48.67, "Molière": 62.46}, {"distance_Å": 1.4, "r²SCAN": 10.86, "LDA": 6.693, "PBE0": 12.19, "ωB97M-V": 12.41, "Hartree–Fock": 23.01, "MP2": 0.366, "CCSD(T)": 11.1, "ZBL": 46.7, "Kr–C": 32.13, "Molière": 40.27}, {"distance_Å": 1.5, "r²SCAN": 4.966, "LDA": 0.833, "PBE0": 6.477, "ωB97M-V": 6.831, "Hartree–Fock": 16.27, "MP2": -4.793, "CCSD(T)": 5.549, "ZBL": 33.1, "Kr–C": 21.35, "Molière": 26.09}, {"distance_Å": 1.6, "r²SCAN": 1.871, "LDA": -2.224, "PBE0": 3.359, "ωB97M-V": 3.705, "Hartree–Fock": 11.83, "MP2": -7.421, "CCSD(T)": 2.592, "ZBL": 23.78, "Kr–C": 14.25, "Molière": 16.98}, {"distance_Å": 1.8, "r²SCAN": -0.597, "LDA": -4.045, "PBE0": 0.513, "ωB97M-V": 0.871, "Hartree–Fock": 6.306, "MP2": 1.838, "CCSD(T)": -0.104, "ZBL": 12.73, "Kr–C": 6.434, "Molière": 7.277}, {"distance_Å": 2.0, "r²SCAN": -1.348, "LDA": -3.939, "PBE0": -0.536, "ωB97M-V": -0.243, "Hartree–Fock": 3.284, "MP2": 0.55, "CCSD(T)": -0.7, "ZBL": 7.081, "Kr–C": 2.943, "Molière": 3.157}], "closest_approach": {"about": "The turning point of a head-on collision with that energy in the centre-of-mass frame, by interpolating each method's energies.", "values": [{"energy_eV": 1, "distance_Å": {"r²SCAN": 1.647, "LDA": 1.496, "PBE0": 1.748, "ωB97M-V": 1.786, "MP2": 1.971, "CCSD(T)": 1.684, "ZBL": 2.741, "Kr–C": 2.28, "Molière": 2.279}, "formulas'_errors_in_%_of_r²SCAN's_distance": {"ZBL": 66.4, "Kr–C": 38.4, "Molière": 38.4}, "of_the_methods_but_Hartree–Fock": {"spread_in_%_of_r²SCAN's_distance": 28.9, "against_ZBL": "all stop the atoms closer together"}}, {"energy_eV": 3, "distance_Å": {"r²SCAN": 1.555, "LDA": 1.455, "PBE0": 1.616, "ωB97M-V": 1.634, "MP2": 1.37, "CCSD(T)": 1.583, "ZBL": 2.313, "Kr–C": 1.995, "Molière": 2.012}, "formulas'_errors_in_%_of_r²SCAN's_distance": {"ZBL": 48.7, "Kr–C": 28.3, "Molière": 29.4}, "of_the_methods_but_Hartree–Fock": {"spread_in_%_of_r²SCAN's_distance": 16.9, "against_ZBL": "all stop the atoms closer together"}}, {"energy_eV": 10, "distance_Å": {"r²SCAN": 1.411, "LDA": 1.362, "PBE0": 1.432, "ωB97M-V": 1.436, "Hartree–Fock": 1.653, "MP2": 1.316, "CCSD(T)": 1.416, "ZBL": 1.881, "Kr–C": 1.689, "Molière": 1.725}, "formulas'_errors_in_%_of_r²SCAN's_distance": {"ZBL": 33.3, "Kr–C": 19.6, "Molière": 22.2}, "of_the_methods_but_Hartree–Fock": {"spread_in_%_of_r²SCAN's_distance": 8.5, "against_ZBL": "all stop the atoms closer together"}}, {"energy_eV": 30, "distance_Å": {"r²SCAN": 1.246, "LDA": 1.225, "PBE0": 1.252, "ωB97M-V": 1.253, "Hartree–Fock": 1.33, "MP2": 1.21, "CCSD(T)": 1.246, "ZBL": 1.529, "Kr–C": 1.417, "Molière": 1.468}, "formulas'_errors_in_%_of_r²SCAN's_distance": {"ZBL": 22.7, "Kr–C": 13.7, "Molière": 17.8}, "of_the_methods_but_Hartree–Fock": {"spread_in_%_of_r²SCAN's_distance": 3.4, "against_ZBL": "all stop the atoms closer together"}}, {"energy_eV": 100, "distance_Å": {"r²SCAN": 1.036, "LDA": 1.028, "PBE0": 1.037, "ωB97M-V": 1.038, "Hartree–Fock": 1.055, "MP2": 1.027, "CCSD(T)": 1.036, "ZBL": 1.193, "Kr–C": 1.131, "Molière": 1.194}, "formulas'_errors_in_%_of_r²SCAN's_distance": {"ZBL": 15.2, "Kr–C": 9.2, "Molière": 15.3}, "of_the_methods_but_Hartree–Fock": {"spread_in_%_of_r²SCAN's_distance": 1.0, "against_ZBL": "all stop the atoms closer together"}}, {"energy_eV": 300, "distance_Å": {"r²SCAN": 0.838, "LDA": 0.835, "PBE0": 0.838, "ωB97M-V": 0.838, "Hartree–Fock": 0.843, "MP2": 0.835, "CCSD(T)": 0.837, "ZBL": 0.926, "Kr–C": 0.887, "Molière": 0.955}, "formulas'_errors_in_%_of_r²SCAN's_distance": {"ZBL": 10.5, "Kr–C": 5.9, "Molière": 13.9}, "of_the_methods_but_Hartree–Fock": {"spread_in_%_of_r²SCAN's_distance": 0.4, "against_ZBL": "all stop the atoms closer together"}}, {"energy_eV": 1000, "distance_Å": {"r²SCAN": 0.634, "LDA": 0.633, "PBE0": 0.634, "ωB97M-V": 0.634, "Hartree–Fock": 0.635, "MP2": 0.633, "CCSD(T)": 0.634, "ZBL": 0.674, "Kr–C": 0.649, "Molière": 0.707}, "formulas'_errors_in_%_of_r²SCAN's_distance": {"ZBL": 6.3, "Kr–C": 2.4, "Molière": 11.5}, "of_the_methods_but_Hartree–Fock": {"spread_in_%_of_r²SCAN's_distance": 0.2, "against_ZBL": "all stop the atoms closer together"}}, {"energy_eV": 3000, "distance_Å": {"r²SCAN": 0.4586, "LDA": 0.458, "PBE0": 0.4585, "ωB97M-V": 0.4586, "Hartree–Fock": 0.4588, "MP2": 0.4583, "CCSD(T)": 0.4584, "ZBL": 0.4808, "Kr–C": 0.4656, "Molière": 0.502}, "formulas'_errors_in_%_of_r²SCAN's_distance": {"ZBL": 4.8, "Kr–C": 1.5, "Molière": 9.4}, "of_the_methods_but_Hartree–Fock": {"spread_in_%_of_r²SCAN's_distance": 0.1, "against_ZBL": "all stop the atoms closer together"}}]}, "momentum_transfer_cross_section": {"about": "The classical scattering integral of 1 − cos θ over the impact area, at that energy in the centre-of-mass frame, by our own quadrature. A calculated curve counts only where it's positive, so the pair's attraction is left out. The nuclear stopping is the energy that the moving atom loses to one at rest, integrated over the impact area, and so is that area times half its loss in a head-on collision. It's for the elements' mean masses, and leaves out electronic stopping.", "values": [{"energy_eV": 100, "area_Å²": {"r²SCAN": 3.81, "LDA": 3.75, "PBE0": 3.81, "ωB97M-V": 3.81, "CCSD(T)": 3.8, "ZBL": 5.19, "Kr–C": 4.61, "Molière": 5.07}, "formulas'_errors_in_%_of_r²SCAN's_area": {"ZBL": 36.2, "Kr–C": 21.1, "Molière": 33.2}, "nuclear_stopping": {"Mn on W": {"energy_in_the_laboratory_eV": 130, "eV_Å²": {"r²SCAN": 175.0, "ZBL": 239.0}}, "W on Mn": {"energy_in_the_laboratory_eV": 435, "eV_Å²": {"r²SCAN": 586.0, "ZBL": 798.0}}}}, {"energy_eV": 300, "area_Å²": {"r²SCAN": 2.56, "LDA": 2.54, "PBE0": 2.56, "ωB97M-V": 2.56, "CCSD(T)": 2.55, "ZBL": 3.19, "Kr–C": 2.92, "Molière": 3.33}, "formulas'_errors_in_%_of_r²SCAN's_area": {"ZBL": 24.9, "Kr–C": 14.2, "Molière": 30.3}, "nuclear_stopping": {"Mn on W": {"energy_in_the_laboratory_eV": 390, "eV_Å²": {"r²SCAN": 353.0, "ZBL": 441.0}}, "W on Mn": {"energy_in_the_laboratory_eV": 1304, "eV_Å²": {"r²SCAN": 1180.0, "ZBL": 1480.0}}}}, {"energy_eV": 1000, "area_Å²": {"r²SCAN": 1.52, "LDA": 1.51, "PBE0": 1.52, "ωB97M-V": 1.52, "CCSD(T)": 1.52, "ZBL": 1.75, "Kr–C": 1.62, "Molière": 1.91}, "formulas'_errors_in_%_of_r²SCAN's_area": {"ZBL": 15.4, "Kr–C": 7.0, "Molière": 26.3}, "nuclear_stopping": {"Mn on W": {"energy_in_the_laboratory_eV": 1299, "eV_Å²": {"r²SCAN": 698.0, "ZBL": 806.0}}, "W on Mn": {"energy_in_the_laboratory_eV": 4346, "eV_Å²": {"r²SCAN": 2340.0, "ZBL": 2700.0}}}}, {"energy_eV": 3000, "area_Å²": {"r²SCAN": 0.84, "LDA": 0.838, "PBE0": 0.84, "ωB97M-V": 0.84, "CCSD(T)": 0.84, "ZBL": 0.929, "Kr–C": 0.868, "Molière": 1.03}, "formulas'_errors_in_%_of_r²SCAN's_area": {"ZBL": 10.6, "Kr–C": 3.3, "Molière": 22.0}, "nuclear_stopping": {"Mn on W": {"energy_in_the_laboratory_eV": 3897, "eV_Å²": {"r²SCAN": 1160.0, "ZBL": 1280.0}}, "W on Mn": {"energy_in_the_laboratory_eV": 13039, "eV_Å²": {"r²SCAN": 3880.0, "ZBL": 4290.0}}}}]}, "electronic_states": {"about": "In r²SCAN. The screening is the energy as a share of the bare nuclei's repulsion. The spin is the excess of electrons with one spin over those with the other, or 2S. Where S² is well over S(S + 1), the determinant mixes several spin states, and its spin needn't be the true ground state's. Other methods' spins are given where their lowest configuration's differs. A dipole is positive if the second atom's end is. The next configuration's energy is over the lowest's, and is given only where one that was run lies within 1 eV. It has to differ in its numbers of σ, π, δ or φ electrons, or of doubly filled orbitals.", "values": [{"distance_Å": 0.3, "screening": 0.115, "electrons": "35 σ, 42 π, 18 δ, 4 φ", "spin": 5, "S²": 8.76, "highest_filled_level_eV": -5.14, "dipole_D": 0.0, "next_configuration_eV": 0.69, "starts_tried": 16}, {"distance_Å": 0.35, "screening": 0.0888, "electrons": "35 σ, 42 π, 18 δ, 4 φ", "spin": 5, "S²": 8.76, "highest_filled_level_eV": -6.69, "dipole_D": 1.1, "starts_tried": 19}, {"distance_Å": 0.4, "screening": 0.0688, "electrons": "36 σ, 41 π, 18 δ, 4 φ", "spin": 3, "S²": 3.77, "highest_filled_level_eV": -5.35, "dipole_D": -1.71, "spin_in_other_methods": {"Hartree–Fock": 5}, "next_configuration_eV": 0.11, "starts_tried": 22}, {"distance_Å": 0.45, "screening": 0.0538, "electrons": "37 σ, 40 π, 18 δ, 4 φ", "spin": 3, "S²": 3.76, "highest_filled_level_eV": -4.19, "dipole_D": 0.38, "next_configuration_eV": 0.04, "starts_tried": 22}, {"distance_Å": 0.5, "screening": 0.0427, "electrons": "37 σ, 40 π, 18 δ, 4 φ", "spin": 3, "S²": 3.76, "highest_filled_level_eV": -3.92, "dipole_D": 0.41, "next_configuration_eV": 0.12, "starts_tried": 25}, {"distance_Å": 0.6, "screening": 0.0276, "electrons": "36 σ, 42 π, 17 δ, 4 φ", "spin": 3, "S²": 3.76, "highest_filled_level_eV": -2.65, "dipole_D": 0.22, "next_configuration_eV": 0.12, "starts_tried": 22}, {"distance_Å": 0.7, "screening": 0.0177, "electrons": "37 σ, 42 π, 16 δ, 4 φ", "spin": 3, "S²": 3.75, "highest_filled_level_eV": -3.67, "dipole_D": 0.62, "spin_in_other_methods": {"LDA": 1, "PBE0": 1, "ωB97M-V": 1, "Hartree–Fock": 1, "MP2": 1, "CCSD(T)": 1}, "next_configuration_eV": 0.03, "starts_tried": 19}, {"distance_Å": 0.8, "screening": 0.0112, "electrons": "38 σ, 41 π, 16 δ, 4 φ", "spin": 1, "S²": 0.81, "highest_filled_level_eV": -3.45, "dipole_D": -0.6, "next_configuration_eV": 0.64, "starts_tried": 15}, {"distance_Å": 0.9, "screening": 0.00714, "electrons": "38 σ, 41 π, 16 δ, 4 φ", "spin": 1, "S²": 0.81, "highest_filled_level_eV": -3.39, "dipole_D": -0.55, "next_configuration_eV": 0.56, "starts_tried": 14}, {"distance_Å": 1.0, "screening": 0.00457, "electrons": "38 σ, 41 π, 16 δ, 4 φ", "spin": 1, "S²": 0.82, "highest_filled_level_eV": -3.4, "dipole_D": -0.54, "next_configuration_eV": 0.45, "starts_tried": 14}, {"distance_Å": 1.1, "screening": 0.0029, "electrons": "38 σ, 41 π, 16 δ, 4 φ", "spin": 1, "S²": 0.84, "highest_filled_level_eV": -3.37, "dipole_D": -0.55, "next_configuration_eV": 0.28, "starts_tried": 18}, {"distance_Å": 1.2, "screening": 0.00178, "electrons": "38 σ, 41 π, 16 δ, 4 φ", "spin": 1, "S²": 0.84, "highest_filled_level_eV": -3.28, "dipole_D": -0.52, "next_configuration_eV": 0.04, "starts_tried": 34}, {"distance_Å": 1.3, "screening": 0.00105, "electrons": "39 σ, 40 π, 16 δ, 4 φ", "spin": 1, "S²": 0.76, "highest_filled_level_eV": -3.46, "dipole_D": 0.08, "next_configuration_eV": 0.21, "starts_tried": 35}, {"distance_Å": 1.4, "screening": 0.000571, "electrons": "39 σ, 40 π, 16 δ, 4 φ", "spin": 1, "S²": 0.78, "highest_filled_level_eV": -3.44, "dipole_D": 0.04, "next_configuration_eV": 0.37, "starts_tried": 33}, {"distance_Å": 1.5, "screening": 0.00028, "electrons": "39 σ, 40 π, 16 δ, 4 φ", "spin": 1, "S²": 0.79, "highest_filled_level_eV": -3.45, "dipole_D": 0.02, "next_configuration_eV": 0.25, "starts_tried": 33}, {"distance_Å": 1.6, "screening": 0.000112, "electrons": "39 σ, 40 π, 16 δ, 4 φ", "spin": 1, "S²": 0.91, "highest_filled_level_eV": -3.48, "dipole_D": -0.03, "next_configuration_eV": 0.19, "starts_tried": 34}, {"distance_Å": 1.8, "screening": -4.04e-05, "electrons": "39 σ, 40 π, 16 δ, 4 φ", "spin": 1, "S²": 2.42, "highest_filled_level_eV": -3.76, "dipole_D": -0.33, "next_configuration_eV": 0.46, "starts_tried": 42}, {"distance_Å": 2.0, "screening": -0.000101, "electrons": "39 σ, 40 π, 16 δ, 4 φ", "spin": 1, "S²": 3.55, "highest_filled_level_eV": -3.81, "dipole_D": -0.87, "next_configuration_eV": 0.45, "starts_tried": 43}]}, "convergence_with_the_basis": [{"distance_Å": 0.45, "r²SCAN_eV": {"double_zeta": 3220.5, "triple_zeta": 3183.2, "quadruple_zeta": 3179.5}, "triple_over_quadruple_in_%": 0.1}, {"distance_Å": 0.8, "r²SCAN_eV": {"double_zeta": 381.2, "triple_zeta": 372.8, "quadruple_zeta": 371.6}, "triple_over_quadruple_in_%": 0.3}, {"distance_Å": 1.2, "r²SCAN_eV": {"double_zeta": 40.53, "triple_zeta": 39.61, "quadruple_zeta": 39.34}, "triple_over_quadruple_in_%": 0.7}, {"distance_Å": 1.6, "r²SCAN_eV": {"double_zeta": 2.005, "triple_zeta": 1.871, "quadruple_zeta": 1.8}, "triple_over_quadruple_in_%": 4.0}], "against_VASP": {"about": "How close VASP's PAW files can come. These are other runs than those above: r²SCAN without spin and with Fermi smearing of 0.3 eV, for the pair and its atoms, so that both codes treat spin and occupations alike. The values are free energies. VASP had its PBE-made files, a cubic box of 11 Å and the stated cutoff. Its error is against PySCF with all electrons, and includes those of its frozen cores, its overlapping spheres, its cutoff and its box, and that of PySCF's basis. The box's reached 3.5% in tests with Cs, at 3 eV. VASP's error is given as a percentage only where the all-electron repulsion is over 3 eV. A null is a run that didn't converge or finish, as VASP's may not where its spheres overlap far.", "values": [{"distance_Å": 1.0, "all_electrons_eV": 114.3, "VASP_eV": {"Mn and W at 400 eV": 30.93, "Mn_pv and W_sv at 400 eV": 144.7, "Mn_sv_GW and W_sv_GW at 900 eV": 137.6}, "error_in_%": {"Mn and W at 400 eV": -72.9, "Mn_pv and W_sv at 400 eV": 26.6, "Mn_sv_GW and W_sv_GW at 900 eV": 20.4}}, {"distance_Å": 1.1, "all_electrons_eV": 62.53, "VASP_eV": {"Mn and W at 400 eV": 12.09, "Mn_pv and W_sv at 400 eV": 79.88, "Mn_sv_GW and W_sv_GW at 900 eV": 74.6}, "error_in_%": {"Mn and W at 400 eV": -80.7, "Mn_pv and W_sv at 400 eV": 27.8, "Mn_sv_GW and W_sv_GW at 900 eV": 19.3}}, {"distance_Å": 1.2, "all_electrons_eV": 31.88, "VASP_eV": {"Mn and W at 400 eV": 1.529, "Mn_pv and W_sv at 400 eV": 42.01, "Mn_sv_GW and W_sv_GW at 900 eV": 37.2}, "error_in_%": {"Mn and W at 400 eV": -95.2, "Mn_pv and W_sv at 400 eV": 31.8, "Mn_sv_GW and W_sv_GW at 900 eV": 16.7}}, {"distance_Å": 1.3, "all_electrons_eV": 13.72, "VASP_eV": {"Mn and W at 400 eV": -3.995, "Mn_pv and W_sv at 400 eV": 20.13, "Mn_sv_GW and W_sv_GW at 900 eV": 15.79}, "error_in_%": {"Mn and W at 400 eV": -129.1, "Mn_pv and W_sv at 400 eV": 46.7, "Mn_sv_GW and W_sv_GW at 900 eV": 15.1}}, {"distance_Å": 1.4, "all_electrons_eV": 3.167, "VASP_eV": {"Mn and W at 400 eV": -6.995, "Mn_pv and W_sv at 400 eV": 7.499, "Mn_sv_GW and W_sv_GW at 900 eV": 3.962}, "error_in_%": {"Mn and W at 400 eV": -320.9, "Mn_pv and W_sv at 400 eV": 136.8, "Mn_sv_GW and W_sv_GW at 900 eV": 25.1}}, {"distance_Å": 1.5, "all_electrons_eV": -2.727, "VASP_eV": {"Mn and W at 400 eV": -8.491, "Mn_pv and W_sv at 400 eV": 0.248, "Mn_sv_GW and W_sv_GW at 900 eV": -2.378}}, {"distance_Å": 1.6, "all_electrons_eV": -5.809, "VASP_eV": {"Mn and W at 400 eV": -9.0, "Mn_pv and W_sv at 400 eV": -3.833, "Mn_sv_GW and W_sv_GW at 900 eV": -5.633}}, {"distance_Å": 1.8, "all_electrons_eV": -7.655, "VASP_eV": {"Mn and W at 400 eV": -8.586, "Mn_pv and W_sv at 400 eV": -6.965, "Mn_sv_GW and W_sv_GW at 900 eV": -7.603}}, {"distance_Å": 2.0, "all_electrons_eV": -7.104, "VASP_eV": {"Mn and W at 400 eV": -7.359, "Mn_pv and W_sv at 400 eV": -6.916, "Mn_sv_GW and W_sv_GW at 900 eV": -7.082}}, {"distance_Å": 2.2, "all_electrons_eV": null, "VASP_eV": {"Mn and W at 400 eV": -5.966, "Mn_pv and W_sv at 400 eV": -5.84, "Mn_sv_GW and W_sv_GW at 900 eV": -5.893}}]}, "notes_on_the_results": {"doubts": ["At 1.5 Å a coupled-cluster amplitude is over 0.25, so one determinant describes the pair poorly, and MP2 and CCSD(T) are less sure there.", "At 1.2, 1.3, 1.4, 1.5, 1.6, 1.8 Å MP2 is over 1.5 eV and over 10% from CCSD(T), so its second order isn't enough there."]}, "run_times": ["a free atom's levels in PySCF, in r²SCAN and then Hartree–Fock, to choose its frozen core, 2 runs (1 atoms): 7 to 18 s each on 16 vCPUs (AMD EPYC).", "all-electron runs of a free atom in PySCF: a search of its configurations in r²SCAN, and then LDA, PBE0, ωB97M-V, Hartree–Fock, MP2 and CCSD(T), 2 runs (1 atoms): 37 to 309 s each on 16 vCPUs (AMD EPYC).", "all-electron runs of the pair at each distance in PySCF: a search of its configurations in r²SCAN, and then LDA, PBE0, ωB97M-V, Hartree–Fock, MP2 and CCSD(T) (2 atoms): 23,258 s on 32 vCPUs (AMD EPYC).", "a search of the pair's configurations, in all-electron Hartree–Fock in PySCF (2 atoms): 7,638 s on 16 vCPUs (AMD EPYC).", "all-electron runs of a free atom in PySCF, from each high-spin filling of its s and d orbitals: r²SCAN, LDA, PBE0, ωB97M-V, Hartree–Fock, MP2 and CCSD(T), 2 runs (1 atoms): 79 to 292 s each on 16 vCPUs (Intel Xeon).", "all-electron r²SCAN single points without spin in PySCF, of the pair and its atoms (2 atoms): 219 s on 16 vCPUs (AMD EPYC)."]}